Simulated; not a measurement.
{"molecule": "ScCl2(NEt2)", "what": "The cross section and rate for the ionisation of dichloro(diethylamido)scandium by electrons, with its polarisability, in the gas", "formula": "C4H10Cl2NSc", "ligands": {"NEt2": "diethylamido"}, "about": "Each species is calculated as one molecule in vacuum, in its lowest form found. Molecules are chosen to fill series, and some have never been made.", "note": "ScCl2(NEt2) has 1 further Sc–C contact at a bonding distance (2.62 Å).", "series": ["The ions of MCl2(NEt2), in the gas", "The ions of ScCl2X, in the gas"], "method": {"structure": "The lowest form found of the neutral, a singlet, from starts that the learned potential OrbMol-v2 proposed. It was relaxed in ωB97X-D3(BJ), in PySCF.", "cross_section": "The binary-encounter-Bethe (BEB) model of Kim and Rudd (Phys. Rev. A 50, 3954), a formula with no fitted constant, on the binding and kinetic energies of Hartree–Fock orbitals from PySCF 2.15.1. Those are in def2-TZVP. The level with the largest share (99%) of the orbital that ωB97X-D3(BJ)'s ion lacks is moved to ωB97M-V's vertical ionisation energy, as is any that lies above that, and the others keep Hartree–Fock's energies, which are often too deep. The rates depend strongly on those levels, so they're rougher than the peak. It's the total over all the ions that a collision gives, but leaves out excitation followed by autoionisation. Orbitals of like energies are listed together. Atoms beyond Ne have that basis uncontracted, and SBKJC core potentials, after Huo and Kim (Chem. Phys. Lett. 319, 576). Ionisation from those cores is left out.", "on_G₀W₀'s_levels": "The same sum, on ωB97X-D3(BJ)'s orbitals in that basis, with their binding energies from PySCF's G₀W₀ (density-fitted, by analytic continuation), and with no level moved. Each estimates a band of the photoelectron spectrum, without spin–orbit coupling, though beyond about 20 eV a real band often breaks up into satellites. Levels that DFT puts deeper than 40 eV only keep DFT's energies, and are marked so. A level's make-up is Löwdin's, in the free atoms' orbitals.", "dipole_and_polarisability": "ωB97M-V without its VV10 term, in PySCF, with all electrons in x2c-TZVPPall and diffuse functions. The polarisability is the electronic part alone, from the dipole in small static fields."}, "checks_against_measurements": ["On 1 measured peak cross section of a transition metal's compound, BEB on Hartree–Fock's levels is off by 0.30 Å² (2.0%), but that is too few to judge. BEB on G₀W₀'s levels is off by 9.7%.", "The rates, and the cross sections away from the peak, aren't checked.", "On 23 measured first photoelectron bands of transition metals' compounds (mostly closed shells), G₀W₀ is off by a mean of 0.25 eV (2.6%) and at most 0.7 eV, which passes the limit of 5% that was set beforehand. Their deeper levels aren't checked.", "On 16 measured polarisabilities (of hydrides, halides, three metallocenes and OsO4), ωB97M-V is off by a mean of 0.31 Å³ (3.6%), which passes the limit of 6% that was set beforehand, as do its trends. It had no case like this one, so this counts as unchecked."], "vertical_ionisation_energy_eV": {"ωB97M-V": 8.37, "PBE0-D3(BJ)": 8.2, "r²SCAN-D4": 8.09, "B2GP-PLYP-D3(BJ)": 8.39, "CCSD(T)": 8.49}, "Hartree–Fock_orbitals_[binding_eV,kinetic_eV,electrons]": [[9.6, 39.8, 2, "moved to the ionisation energy"], [12.0, 22.8, 4], [12.1, 25.3, 4], [12.5, 37.7, 2], [12.8, 26.9, 2], [13.4, 25.8, 2], [13.8, 28.7, 2], [13.8, 40.0, 2], [14.6, 30.4, 2], [15.1, 28.1, 2], [15.9, 29.8, 2], [16.5, 33.3, 2], [17.1, 24.7, 2], [18.1, 29.6, 2], [18.3, 24.3, 2], [22.0, 36.7, 2], [23.5, 37.1, 2], [26.8, 38.5, 2], [28.2, 15.6, 4], [29.0, 35.9, 2], [32.6, 45.7, 2], [45.3, 56.7, 6], [72.9, 32.5, 2], [306.5, 435.9, 8], [422.4, 601.8, 2]], "BEB_cross_section_Å²": {"10 eV": 0.292, "12 eV": 0.648, "15 eV": 2.87, "20 eV": 7.71, "30 eV": 14.7, "50 eV": 20.5, "70 eV": 21.7, "100 eV": 21.2, "200 eV": 16.8, "500 eV": 9.81, "1000 eV": 5.94}, "its_peak": {"eV": 74, "Å²": 21.7}, "BEB_rate_coefficient_for_Maxwellian_electrons_m³_per_s": {"kT = 2 eV": {"value": 5.3e-16, "with_the_methods'_highest_and_lowest_ionisation_energies": [5.1e-16, 6e-16]}, "kT = 3 eV": {"value": 4.2e-15, "with_the_methods'_highest_and_lowest_ionisation_energies": [4.1e-15, 4.4e-15]}, "kT = 5 eV": {"value": 2.8e-14, "with_the_methods'_highest_and_lowest_ionisation_energies": [2.7e-14, 2.8e-14]}, "kT = 10 eV": {"value": 1.5e-13, "with_the_methods'_highest_and_lowest_ionisation_energies": [1.5e-13, 1.5e-13]}}, "on_G₀W₀'s_levels": {"G₀W₀_levels_[binding_eV,kinetic_eV,electrons,make-up]": [[8.7, 41.4, 2, "63% N 2p"], [11.1, 30.5, 2, "69% Cl 3p"], [11.2, 23.8, 6, "89% Cl 3p"], [11.4, 37.5, 2, "37% Cl 3p, 21% N 2p"], [11.8, 28.4, 2, "87% Cl 3p"], [12.3, 26.6, 2, "79% Cl 3p"], [12.9, 40.9, 2, "67% C 2p"], [13.1, 29.4, 2, "50% C 2p, 45% H 1s"], [13.8, 31.1, 2, "58% C 2p, 35% H 1s"], [14.2, 28.8, 2, "51% C 2p, 40% H 1s"], [14.9, 30.6, 2, "54% C 2p, 32% H 1s"], [15.3, 33.9, 2, "68% C 2p"], [16.0, 25.2, 2, "62% C 2p, 30% H 1s"], [16.8, 30.5, 2, "57% C 2p, 20% H 1s"], [16.9, 24.7, 2, "59% C 2p, 26% H 1s"], [19.7, 37.5, 2, "32% C 2p, 28% H 1s"], [21.1, 38.4, 2, "38% C 2s, 32% H 1s"], [23.5, 15.8, 4, "90% Cl 3s"], [23.6, 39.4, 2, "43% C 2s, 27% H 1s"], [25.4, 36.9, 2, "55% C 2s, 24% H 1s"], [27.8, 46.2, 2, "35% N 2s, 33% C 2s"], [39.4, 56.1, 6, "98% Sc 3p"], [62.5, 32.2, 2, "98% Sc 3s", "DFT's"], [280.6, 435.5, 8, "99% C 1s", "DFT's"], [391.6, 601.3, 2, "100% N 1s", "DFT's"]], "BEB_cross_section_Å²": {"10 eV": 0.204, "12 eV": 0.949, "15 eV": 3.92, "20 eV": 9.49, "30 eV": 17.3, "50 eV": 23.4, "70 eV": 24.5, "100 eV": 23.7, "200 eV": 18.6, "500 eV": 10.8, "1000 eV": 6.52}, "its_peak": {"eV": 72, "Å²": 24.5}, "BEB_rate_coefficient_for_Maxwellian_electrons_m³_per_s": {"kT = 2 eV": 6.4e-16, "kT = 3 eV": 5.2e-15, "kT = 5 eV": 3.4e-14, "kT = 10 eV": 1.7e-13}, "agreement": "Its first level, at 8.70 eV, is 4% above ωB97M-V's vertical ionisation energy. Its peak is 13% above that on Hartree–Fock's levels, and its rate at kT = 3 eV is 25% above theirs."}, "in_ωB97M-V": {"dipole_moment_D": 4.46, "mean_polarisability_Å³": 17.9}, "atoms_in_ωB97X-D3(BJ)_Å": "Sc 0.000 0.000 0.000; Cl -0.505 0.018 -2.262; Cl 0.169 1.904 1.312; C -2.532 -1.565 1.237; C -1.277 -2.398 1.480; N -0.143 -1.698 0.927; C 1.164 -2.306 1.045; C 2.191 -1.380 0.378; H -2.443 -0.578 1.726; H -2.694 -1.415 0.154; H -3.435 -2.048 1.639; H -1.142 -2.569 2.567; H -1.389 -3.396 1.012; H 1.199 -3.297 0.552; H 1.451 -2.458 2.104; H 1.984 -1.250 -0.707; H 2.246 -0.392 0.883; H 3.212 -1.780 0.425", "run_times": ["ωB97X-D3(BJ) relaxations of a neutral species, with its vibrations, and its single points in four functionals and with spin–orbit coupling, and its ions at that structure, its Hartree–Fock orbitals and its dipole in small fields, in PySCF (18 atoms): 1,380 s on 8 vCPUs (AMD EPYC).", "ωB97X-D3(BJ) single points of a neutral and its cation, with the neutral's Hartree–Fock orbitals and G0W0 levels, in PySCF (18 atoms): 159 s on 8 vCPUs (Intel Xeon)."]}